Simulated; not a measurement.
{"formula": "InMoO4F", "space_group": "C2/m", "property": "relaxed structure and formation energy", "method": {"name": "r²SCAN", "program": "dft", "known_error": "On oxides and halides in our tests, it missed measured formation enthalpies by 0.07 eV per atom and volumes by 1% on average. Its competing phases and elements may have used any of our builds. Put on one zero, their energies agreed within 0.13 meV per atom in nine of ten, but about one magnetic run in fifty ended in another state."}, "notes": ["The hull is built from a list of measured and predicted phases of these elements, in the same method. Most of those were relaxed by a learned potential and then loosely by DFT, which in a few left the potential's cell as it was.", "In our tests the cohesive energies of 22 transition metals missed by 0.4 eV per atom on average, and a compound carries its elements' errors in proportion.", "A label such as O1 counts that element's sites, in the structure's order.", "Our list of phases has no other structure of this formula, so none was compared.", "In a wide-gap oxide of Ti, V, Nb, Ta, Mo or W, the gap in r²SCAN is typically 0 to 15% below the measured edge of absorption, by our tests."], "values": {"formation_energy_eV_per_atom": -2.177, "energy_above_hull_meV_per_atom": 11, "cohesive_energy_eV_per_atom": 5.07, "band_gap_eV": 4.39, "gap_is_direct": false, "least_direct_gap_eV": 4.49, "density_g_per_cm3": 4.09, "volume_Å3_per_atom": 17.06, "magnetic_order": "none", "dimensions_of_bonding": 3, "is_polar": false, "nearest_neighbours_Å": {"Mo–O": 1.76, "In–F": 2.1}, "neighbours": {"In": "2 F at 2.10 and 2.12 Å and 4 O (1 at 2.11, 2 at 2.13 and 1 at 2.14 Å) [InF₂O₄ octahedron, angles 76 to 98°]", "Mo": "4 O (3 at 1.76 and 1 at 1.77 Å) [MoO₄ tetrahedron]", "O1": "1 Mo at 1.77 Å and 1 In at 2.14 Å (Mo–O–In 151°)", "O2": "1 Mo at 1.76 Å and 1 In at 2.11 Å (Mo–O–In 174°)", "O3": "1 Mo at 1.76 Å and 1 In at 2.13 Å (Mo–O–In 146°)", "F": "2 In at 2.10 and 2.12 Å (104° apart)"}, "shortest_distances_of_other_pairs_Å": {"In–In": 3.33, "In–Mo": 3.72}, "lowest_mixture_of_other_formulas": [{"formula": "In2Mo3O12", "space_group": "P2_1/c", "share_of_atoms": 0.809, "formation_energy_eV_per_atom": -2.044, "structure_is_from": "the Materials Project"}, {"formula": "InF3", "space_group": "R-3c", "share_of_atoms": 0.191, "formation_energy_eV_per_atom": -2.804, "structure_is_from": "the Materials Project"}], "energy_above_that_mixture_meV_per_atom": 11}, "structure": {"cell": {"a": 9.12, "b": 7.111, "c": 8.346, "beta": 118.08}, "sites": [["In", "4i", 0.1782, 0, 0.1925], ["Mo", "4i", 0.3617, 0, 0.7035], ["O", "4i", 0.2234, 0, 0.468], ["O", "4i", 0.4331, 0, 0.2636], ["O", "8j", 0.1721, 0.2986, 0.1957], ["F", "4i", 0.0833, 0, 0.9089]], "relaxed_in": "r²SCAN", "before_relaxation": {"source": "a calculated one from the Alexandria database", "space_group": "C2/m", "cell": {"a": 9.241, "b": 7.212, "c": 8.689, "beta": 119.1}, "sites": [["In", "4i", 0.1753, 0, 0.197], ["Mo", "4i", 0.3616, 0, 0.6963], ["O", "4i", 0.2172, 0, 0.4643], ["O", "4i", 0.4328, 0, 0.2732], ["O", "8j", 0.1709, 0.2979, 0.2044], ["F", "4i", 0.0905, 0, 0.9203]]}}, "notes_on_the_results": {"notes": ["DFT reaches this structure both by itself and after a learned potential has taken the relaxation's first steps. No distortion of lower symmetry was looked for, except any that an order of spins or orbitals brings, so the crystal may be unstable against one.", "Through its 4 O and 2 F, In shares an edge with 1 In, and corners with 4 Mo. Through its 4 O, Mo shares corners with 4 In.", "The formation energy is relative to tetragonal In, bcc Mo, O₂ molecules and F₂ molecules.", "No moments survive from a start with parallel spins.", "The band gap is indirect, from Γ to a point near k = (0.7, 0, −0.04). The least direct gap lies at a point near k = (0.72, 0, −0.26). Here k is in the reciprocal axes of the conventional cell."]}, "run_times": {"relaxation_and_ground_state": ["The learned potential PET-MAD, first guess at the structure, which DFT may not use (14 atoms): 15 s on 4 vCPUs (AMD EPYC).", "r²SCAN single point, 2 runs (14 atoms, 45 k-points, spin-polarised): 15 to 19 s each on 4 vCPUs (AMD EPYC).", "r²SCAN single point (14 atoms, 189 k-points): 9 s on 16 vCPUs (AMD EPYC).", "r²SCAN relaxation (14 atoms, 45 k-points, 8 steps): 11 s on 16 vCPUs (AMD EPYC).", "r²SCAN relaxation (14 atoms, 32 k-points, 7 steps): 22 s on 4 vCPUs (AMD EPYC).", "r²SCAN single point with band energies (14 atoms, 45 k-points, bands at 107 k-points): 8 s on 16 vCPUs (AMD EPYC).", "r²SCAN single point with band energies, 2 runs (14 atoms, 45 k-points): 11 s (bands at 30 k-points) and 12 s (bands at 44 k-points) on 4 vCPUs (AMD EPYC).", "Together these used 14 vCPU-minutes."]}}